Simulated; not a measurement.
{"formula": "MnWO4", "space_group": "P2/c", "property": "relaxed structure and ground state", "method": {"name": "vdW-DF2", "program": "VASP 6.6.1", "in_general": "The crystal is relaxed with density functional theory in VASP, a plane-wave PAW code, using vdW-DF2, a nonlocal van der Waals functional, with spin. DFT starts from a learned potential's guess (PET-MAD or PET-OMat) where that lies near the starting structure, and from the starting structure too where the guess goes far. A few collinear magnetic orders are tried wherever a moment survives, and the relaxation keeps the starting symmetry unless such an order lowers it. All this is at 0 K, for perfectly ordered crystals, without zero-point energy, spin–orbit coupling or a Hubbard U. VASP gives the energies, forces and stresses, and our own optimiser moves the atoms and the cell, with the stress corrected for the finite cutoff.", "caveats": ["This functional's exchange is a GGA's, which makes a magnetic insulator's gap far too narrow, or closes it. In our test rev-vdW-DF2 gave NiCl₂ 1.0 eV, where HSE06 gave 4.2."]}, "notes": ["This functional's exchange is a GGA's, which makes a magnetic insulator's gap far too narrow, or closes it. In our test rev-vdW-DF2 gave NiCl₂ 1.0 eV, where HSE06 gave 4.2."], "values": {"volume_Å3_per_atom": 12.18, "density_g_per_cm3": 6.88, "formation_energy_eV_per_atom": -2.328, "band_gap_eV": 1.35, "least_direct_gap_eV": 1.43, "magnetic_order": "antiferromagnetic", "net_spin_moment_μB_per_formula_unit": 0.0, "largest_atomic_spin_moment_μB": 4.0}, "structure": {"cell": {"a": 4.848, "b": 5.911, "c": 5.103, "beta": 90.93}, "sites": [["Mn", "2e", 0, 0.1805, 0.25], ["W", "2f", 0.5, 0.6799, 0.25], ["O", "4g", 0.2455, 0.1274, 0.6005], ["O", "4g", 0.286, 0.3933, 0.0595]], "relaxed_in": "vdW-DF2", "starting_structure": "a measured one from the Crystallography Open Database", "before_relaxation": {"space_group": "P2/c", "cell": {"a": 4.828, "b": 5.761, "c": 4.997, "beta": 91.14}, "sites": [["Mn", "2e", 0, 0.1849, 0.25], ["W", "2f", 0.5, 0.68, 0.25], ["O", "4g", 0.25, 0.125, 0.608], ["O", "4g", 0.289, 0.398, 0.059]]}}, "measured": ["Measured at an unlisted temperature: a = 4.828 Å, b = 5.761 Å, c = 4.997 Å and β = 91.14° (Zeitschrift für Kristallographie 207, 193, 1993; COD 9013908). The relaxed volume is 5.2% larger. In the measured cell, the relaxed fractional coordinates put every atom within 0.05 Å of its measured place."], "notes_on_the_results": {"notes": ["Relaxed MnWO₄: space group P2/c, 12 atoms in the primitive cell, 12.18 Å³ per atom, 6.88 g/cm³", "Neighbours: Mn has 6 O (2 at 2.12, 2 at 2.15 and 2 at 2.31 Å) [MnO₆ octahedron, angles 76 to 107°]. W has 6 O (2 at 1.84, 2 at 1.95 and 2 at 2.20 Å) [WO₆ octahedron, uneven bonds, angles 74 to 103°]. O1 has 1 W at 1.84 Å and 2 Mn at 2.15 and 2.31 Å. O2 has 2 W at 1.95 and 2.20 Å and 1 Mn at 2.12 Å. The shortest W–W distance is 3.32 Å, Mn–Mn 3.33 Å and Mn–W 3.59 Å.", "Formation energy: −2.328 eV per atom, from antiferromagnetic γ-Mn (space group I4/mmm, not its usual form), bcc W (space group Im-3m) and O₂ molecules.", "Magnetism: antiferromagnetic, with no net moment. Spins are parallel out to 4.56 Å, and opposed in all of the Mn–Mn pairs at 4.85 Å and in none at 5.10 Å. The spins form alternating (100) layers, 4.8 Å apart. The moments within atomic spheres, whose radii are about 0.4 of each atom's shortest bond and so grow with it, are Mn ±4.00 μB.", "This is the lowest state found from 14 collinear starts. On the structure relaxed from parallel spins, rougher runs with fewer k-points give the states these energies in meV per Mn, by the share of Mn–Mn pairs that are opposed: this order (none at 3.34 Å, all at 4.86 Å and all at 5.87 Å), −34; all at 3.34 Å, all at 4.86 Å and none at 5.87 Å, −31; half at 3.34 Å, half at 4.86 Å and none at 5.87 Å, −30; half at 3.34 Å, half at 4.86 Å and all at 5.87 Å, −30; parallel, 0. With each relaxed and with the full k-points, this state lies 35 meV per Mn below parallel spins. The list leaves out further states, from −29 up.", "Band gap (vdW-DF2): 1.35 eV, indirect. The least direct gap is 1.43 eV. That is in the zone of the magnetic cell, which is twice as large as the crystal's primitive cell and folds its bands."]}, "run_times": {"this_calculation": ["VASP, vdW-DF2 single point, 10 runs (12 atoms, spin-polarised): from 85 s (36 k-points, light settings) to 5.8 min (60 k-points, light settings) on 16 vCPUs (AMD EPYC), summing to 33 min.", "VASP, vdW-DF2 single point, 13 runs (spin-polarised): from 2.0 min (24 atoms, 36 k-points, light settings) to 16 min (48 atoms, 16 k-points, light settings) on 32 vCPUs, summing to 68 min.", "The learned potential PET-OMat, finite-difference Hessian to precondition DFT's relaxation, 3 runs: from 8 s (24 atoms) to 10 s (12 atoms) on 4 vCPUs (AMD EPYC), summing to 27 s.", "VASP, vdW-DF2 relaxation, 2 runs (12 atoms, spin-polarised): 4.0 min (36 k-points, 5 steps) and 7.0 min (72 k-points, 3 steps) on 16 vCPUs (AMD EPYC).", "VASP, vdW-DF2 relaxation (24 atoms, 18 k-points, spin-polarised, 4 steps): 11 min on 32 vCPUs (Intel Xeon).", "VASP, vdW-DF2 single point with band energies (24 atoms, 72 k-points, bands at 199 k-points, spin-polarised): 47 min on 32 vCPUs (AMD EPYC).", "Together these used 79 vCPU-hours."]}}